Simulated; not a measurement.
{"formula": "Na3OCl", "space_group": "Pm-3m", "property": "point defect", "of": {"defect": "S on Cl's site"}, "method": {"name": "r²SCAN supercell at one k-point, searched from several starting structures in PBEsol, corrected for its size, and set against HSE06's band edges", "program": "VASP 6.6.1, with our DFT code for the band edges and the permittivity, and pydefect 0.10.1 for the correction", "known_error": "Twenty-four acceptors' levels were 0.26 eV from measured ones on average, and mostly too deep, and localised holes were up to 0.8 eV too deep; formation energies were 0.5 eV off for Schottky and Frenkel pairs, nearly all in halides, and a like calculation of neutral oxygen vacancies was 0.8 eV off."}, "notes": ["Charges from +1 to −1 were calculated, in a supercell of 50 atoms whose images lie 10.0 Å apart. There, at one mean-value k-point, away from Γ, VASP relaxed nine defect structures with PBEsol, and then, with r²SCAN, the best at each charge that the defect held. A relaxation stops, often at its first step in the second functional, once it is predicted to gain under 4 meV more in the first or 8 meV in the second, and that gain is counted. One that runs out of steps may have up to 50 meV left. The size correction (after Kumagai and Oba) uses a static permittivity of 14.5.", "The remaining notes are on the crystal's structure and ground state.", "The gap in r²SCAN is typically 20 to 30% too narrow, by our tests."], "caution": "Some of these results are doubtful; see the notes after them.", "structure": {"cell": {"a": 4.466}, "sites": [["Na", "3c", 0, 0.5, 0.5], ["O", "1b", 0.5, 0.5, 0.5], ["Cl", "1a", 0, 0, 0]], "relaxed_in": "r²SCAN", "starting_structure": "a measured one from the Crystallography Open Database"}, "values": {"host_band_gap_eV": 3.58, "stable_charges": [0, -1], "further_charges_may_be_stable": true, "transition_levels": [{"charges": "0/-1", "above_valence_band_eV": 1.35, "below_conduction_band_eV": 2.23, "kind": "hole localised at the defect"}], "formation_energy_with_fermi_level_at_valence_band_top_eV": {"0": 0.98, "-1": 2.33}, "formation_energy_with_fermi_level_in_mid_gap_eV": 0.54, "growth_for_these_energies": {"favours_the_defect": "most", "chemical_potentials_from_elements_at_0_K_eV": {"S": -2.27, "Cl": -3.42}, "in_equilibrium_with": ["the phases into which the crystal would decompose, in its place", "solid NaCl from the Materials Project", "solid Na₂O from the Materials Project", "solid Na₂S from the Materials Project", "solid Na₆O(SO₄)₂ from the Materials Project"]}, "unpaired_electrons": {"0": 1, "-1": 0}, "capture_of_a_carrier": {"charge_before": 0, "captures": "electron", "zero_phonon_line_eV": 2.24, "relaxation_energy_eV": 1.07, "mean_phonon_energy_meV": 29, "huang_rhys_factor": 36.8, "classical_barrier_to_nonradiative_capture_eV": 0.32, "emission_peak_if_radiative_eV": 1.17, "emission_width_at_300_K_eV": 0.58}}, "ground_state": {"method": "r²SCAN", "program": "our DFT code", "energy_above_hull_meV_per_atom": 7, "magnetic_order": "none"}, "notes_on_the_results": {"notes": ["Aligned by the mean electrostatic potential, HSE06's valence-band top lies 0.78 eV below r²SCAN's, and its conduction-band bottom 0.09 eV above r²SCAN's, whose gap is 2.71 eV with the supercell's settings. Unless it is said below, a deep level stays put while those edges move, so its depth changes by that edge's shift.", "At the level (0/−1) the hole is localised on a single O (one with 6 Na neighbours). Its energy is taken from the orbital that it empties, in the distorted cell with that orbital filled, since r²SCAN would spread it out, and moves with the valence-band top from r²SCAN to HSE06. It isn't known whether the defect can turn positive, since no starting structure put a second hole into the first one's distortion.", "At a charge of −1, it has 12 Na at 3.02 Å, where Cl had 12 Na at 3.16 Å. At a charge of 0 the defect has the localised hole. 82% of its orbital is on one O, with 9% on one S nearby. The O's 6 bonds to Na, of 2.22 to 2.25 Å, lengthen by between 0.04 and 0.09 Å. Farther out, one Cl at 3.84 Å moves most, by 0.41 Å inwards.", "These energies put the crystal 7 meV per atom above its competing phases of other formulas, which is within the functional's error, so it is taken as level with them, which narrows the chemical potentials' range or fixes them.", "At a charge of 0 the defect can capture an electron from the conduction-band bottom, which frees 2.24 eV. The atoms then move, by 4.0 amu^½ Å in mass-weighted distance, and give 1.07 eV to phonons, so the emission peaks at 1.17 eV. Of that relaxation, 0.55 eV is the correction for the cell's size, mostly for the ions' polarisation beyond it. The motion and its forces are only those within the cell. By the forces that set off that motion, the phonons' mean energy is 29 meV, and so the Huang–Rhys factor is 37. That makes the band 0.41 eV wide at half its height in the cold, and 0.58 eV at 300 K. The two states' parabolas cross 0.32 eV up, which is the classical barrier to capture without light. Any error in HSE06's gap passes into these energies. Stiff modes rule the phonons' mean energy, so the Huang–Rhys factor is a lower bound. In our tests in GaN, this method's emission peaks were 0.15 to 0.9 eV too low.", "At a charge of +1 at least one starting structure didn't settle, or rearranged the whole cell, and is left out.", "By this method a hole also traps itself in the perfect crystal, by 0.96 eV, so no more than the rest of its depth binds it to the defect.", "Cl₂ and O₂ are taken as no richer than at 1000 K and 1 bar, and all else is at 0 K. With the Fermi level less than 1.25 eV below the conduction-band bottom its energy is below zero, so it would form until it had pushed the Fermi level back.", "Only the nearest neighbours are listed, so longer bonds may be left out. HSE06 often makes so wide a gap too narrow, by a few tenths of an eV or, in the widest, by over 2 eV, so levels may lie further from one edge or both than is given, and one just inside the true gap may be missed. The edges' error also passes into the formation energies of charged states, and of those with a shallow or localised carrier.", "Another form of this crystal is 3 meV per atom lower, so this one may be unstable to a distortion that this supercell can't hold."]}, "run_times": {"this_property": ["Our DFT code, r²SCAN single point, 2 runs (5 atoms): 3 s (500 k-points) and 4 s (5×5×5 k-mesh) on 4 vCPUs (Intel Xeon).", "Our DFT code, HSE06 single point with band energies (5 atoms, 5×5×5 k-mesh, bands at 2 k-points): 6 s on 16 vCPUs (AMD EPYC).", "Our DFT code, r²SCAN single point with band energies (5 atoms, 256 k-points, bands at 4 k-points): 5 s on 4 vCPUs (Intel Xeon).", "Our DFT code, r²SCAN DFPT Γ-point phonons, permittivity and Born charges with their ground state (5 atoms, 256 k-points, further k-points of its own for the field's response): 31 s on 4 vCPUs (AMD EPYC).", "pydefect, finite-size charge corrections, 18 runs: 2 to 4 s each on 4 vCPUs, summing to 51 s.", "Its runs, timed or not, include those on the perfect crystal, and any on an element, but not those behind its hull of competing phases."]}}